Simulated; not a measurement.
{"series": "XPS lines: the dangling bonds of one stack, in a stack of HfO₂ on Si(001)", "what_changes": "its site. The atom with the hole differs too, as each member says", "about": "These values are gathered from the members' own records, and the series may have further members that aren't given here. A pair of members is compared in the methods that have both. The methods disagree on it if two put it in opposite orders, each by more than any stated margin, and it's otherwise too close to tell if one is within that margin. Signs are counted likewise. A percentage is null where the mean size is within the margin. Agreement between methods doesn't show that they're right.", "quantities": [{"quantity": "the change that the defect makes in an atom's O 1s binding energy, in eV, with the defect in charge −1", "methods_and_checks": ["XPS binding energies by ΔSCF in VASP 6.6.1, with plane waves to 420 eV and PAW potentials, in the screened hybrid HSE06, the meta-GGA r²SCAN and the GGA PBEsol, each self-consistent. A binding energy is the total energy with one core electron taken from one atom, less the ground state's, with the atoms held. The valence electrons relax about the hole. The hole is spherical and has no spin, and the other core electrons are frozen, so there are no multiplets, spin–orbit splittings, satellites or widths. The structures were relaxed beforehand in our DFT code's HSE06. The runs have the one k-point (¼, ¼, ¼). The electron leaves the cell, and the hole's periodic images are removed by this study's own solution of Komsa and Pasquarello's model, with the layers' calculated optical permittivities. That leaves a lone hole at its nearest interface, with the thick layer on each side going on for ever, and with any layer of under 8.5 Å between them as it is. No layer has free carriers. The defect has the lowest form that a search found near its site, from starts that were built by rule or proposed by learned potentials. It's named as it was built, and its bonds show what it became. Only a few of the added and near atoms have a hole. Most near ones were picked for a bond to an added atom or for the largest change of their potential in our DFT code, so they aren't typical. Each charge has the spin that a search for lower electronic states found in our DFT code, and keeps it with the hole. Of the charges that stayed at the defect, those given are up to three that HSE06 has lowest as the Fermi level crosses the gap of Si, with the one at its top, and the neutral one of a bare O vacancy. None under −4 was tried, and those over +4 only for some impurities and added protons. The defect's own images are removed by that model too, with static permittivities, and its cell is lined up with the clean stack at the far atoms. Each binding energy is calculated as a difference from the same line in a gas, and put on an absolute scale by the measured O 1s at 539.9 eV in H₂O (as given in Huang, J. Chem. Theory Comput., 20, 7990, 2024). A shift uses no measured value. The valence edge of Si is its bulk's, at the layer's middle in the clean stack, in each functional's own bands, and a crystal's includes spin–orbit coupling. Its distance from this cell's last filled level is our DFT code's, with r²SCAN's for PBEsol. A measurement from the Fermi level is higher by that level's height over the edge. Against measurements, this study's HSE06 values (r²SCAN's at metals) were off on average by 0.32 eV (28.4%) in 55 shifts of atoms at interfaces or defects (with the right sign in 50 of the 51 of 0.3 eV or more), 0.33 eV (12.1%) in 16 shifts between layers (with the right sign in 16 of the 16 of 0.3 eV or more) and 0.42 eV (42% of a typical shift of 1 eV) in 38 lines counted from another element's or from a metal's Fermi level. Our marks are 25% with nine right signs in ten for each of the first two groups, and 0.5 eV for the third. By those, the first misses. Without GeO₂'s values, whose miss led us to change Ge's PAW file, the first group was 0.29 eV (26.6%) off, and the first misses. 49 more measured values have no calculated one. A measured peak's assignment to a bonding is itself often inferred, and some were measured on another shell, as Ga's and Ge's 3d. Of the shifts in the first two groups, O's 12 were 0.50 eV (32.1%) off. As a test of the frozen core, HSE06's shifts between gas molecules were set against all-electron ΔSCF in PySCF: O 1s was, on average over 15 shifts, 0.02 eV (1%) off. Each value is one atom's, in one small model, and atoms of one bonding differ by a few tenths of an eV in a glass. The core is frozen but for the hole."], "members": [{"member": "a dangling bond on Si, backed by three Si (built at H124), 0.3 Å into the Si from interface 2: O125, 3.2 Å from the defect's centre, with bonds to one Hf and one Si", "HSE06": -0.36, "r²SCAN": -0.34, "PBEsol": -0.29}, {"member": "a dangling bond on Si, backed by two Si and one O (built at H113), 0.1 Å into the Si from interface 1: O107, 1.7 Å from the defect's centre, with bonds to two Si", "HSE06": -0.91, "r²SCAN": -0.87, "PBEsol": -0.78}, {"member": "a dangling bond on Si, backed by two Si and one O (built at H122), 0.3 Å into the Si from interface 2: O117, 1.7 Å from the defect's centre, with bonds to two Si", "HSE06": -0.92, "r²SCAN": -0.88, "PBEsol": -0.77}], "agreement": {"margin": 0.1, "all methods": {"on_each_member's_sign": {"agree": 3, "disagree": 0}, "on_each_pair's_order": {"agree": 2, "disagree": 0, "too_close_to_tell": 1}}, "r²SCAN against HSE06": {"on_each_member's_sign": {"agree": 3, "disagree": 0}, "on_each_pair's_order": {"agree": 2, "disagree": 0, "too_close_to_tell": 1}, "mean_difference": 0.0333, "mean_absolute_difference_as_percent_of_the_mean_size": 4.6, "mean_absolute_difference_in_changes_between_members_as_percent_of_their_mean_size": 3.6}, "PBEsol against HSE06": {"on_each_member's_sign": {"agree": 3, "disagree": 0}, "on_each_pair's_order": {"agree": 2, "disagree": 0, "too_close_to_tell": 1}, "mean_difference": 0.117, "mean_absolute_difference_as_percent_of_the_mean_size": 16.0, "mean_absolute_difference_in_changes_between_members_as_percent_of_their_mean_size": 14.3}}}, {"quantity": "the change that the defect makes in an atom's Si 2p binding energy, in eV, with the defect in charge −1", "methods_and_checks": ["XPS binding energies by ΔSCF in VASP 6.6.1, with plane waves to 420 eV and PAW potentials, in the screened hybrid HSE06, the meta-GGA r²SCAN and the GGA PBEsol, each self-consistent. A binding energy is the total energy with one core electron taken from one atom, less the ground state's, with the atoms held. The valence electrons relax about the hole. The hole is spherical and has no spin, and the other core electrons are frozen, so there are no multiplets, spin–orbit splittings, satellites or widths. The structures were relaxed beforehand in our DFT code's HSE06. The runs have the one k-point (¼, ¼, ¼). The electron leaves the cell, and the hole's periodic images are removed by this study's own solution of Komsa and Pasquarello's model, with the layers' calculated optical permittivities. That leaves a lone hole at its nearest interface, with the thick layer on each side going on for ever, and with any layer of under 8.5 Å between them as it is. No layer has free carriers. The defect has the lowest form that a search found near its site, from starts that were built by rule or proposed by learned potentials. It's named as it was built, and its bonds show what it became. Only a few of the added and near atoms have a hole. Most near ones were picked for a bond to an added atom or for the largest change of their potential in our DFT code, so they aren't typical. Each charge has the spin that a search for lower electronic states found in our DFT code, and keeps it with the hole. Of the charges that stayed at the defect, those given are up to three that HSE06 has lowest as the Fermi level crosses the gap of Si, with the one at its top, and the neutral one of a bare O vacancy. None under −4 was tried, and those over +4 only for some impurities and added protons. The defect's own images are removed by that model too, with static permittivities, and its cell is lined up with the clean stack at the far atoms. Each binding energy is calculated as a difference from the same line in a gas, and put on an absolute scale by the measured Si 2p at 107.3 eV in SiH₄ (as given in Ozaki, arXiv:1607.05544, 2016). A shift uses no measured value. The valence edge of Si is its bulk's, at the layer's middle in the clean stack, in each functional's own bands, and a crystal's includes spin–orbit coupling. Its distance from this cell's last filled level is our DFT code's, with r²SCAN's for PBEsol. A measurement from the Fermi level is higher by that level's height over the edge. Against measurements, this study's HSE06 values (r²SCAN's at metals) were off on average by 0.32 eV (28.4%) in 55 shifts of atoms at interfaces or defects (with the right sign in 50 of the 51 of 0.3 eV or more), 0.33 eV (12.1%) in 16 shifts between layers (with the right sign in 16 of the 16 of 0.3 eV or more) and 0.42 eV (42% of a typical shift of 1 eV) in 38 lines counted from another element's or from a metal's Fermi level. Our marks are 25% with nine right signs in ten for each of the first two groups, and 0.5 eV for the third. By those, the first misses. Without GeO₂'s values, whose miss led us to change Ge's PAW file, the first group was 0.29 eV (26.6%) off, and the first misses. 49 more measured values have no calculated one. A measured peak's assignment to a bonding is itself often inferred, and some were measured on another shell, as Ga's and Ge's 3d. Of the shifts in the first two groups, Si's 36 were 0.20 eV (10.8%) off. As a test of the frozen core, HSE06's shifts between gas molecules were set against all-electron ΔSCF in PySCF: Si 2p was, on average over 5 shifts, 0.26 eV (12%) too large. Each value is one atom's, in one small model, and atoms of one bonding differ by a few tenths of an eV in a glass. The core is frozen but for the hole."], "members": [{"member": "a dangling bond on Si, backed by three Si (built at H124), 0.3 Å into the Si from interface 2: Si6, 0.0 Å from the defect's centre, with bonds to three Si and one Hf", "HSE06": -1.14, "r²SCAN": -1.14, "PBEsol": -0.96}, {"member": "a dangling bond on Si, backed by two Si and one O (built at H113), 0.1 Å into the Si from interface 1: Si102, 0.0 Å from the defect's centre, with bonds to two Si and one O", "HSE06": -1.48, "r²SCAN": -1.47, "PBEsol": -1.23}, {"member": "a dangling bond on Si, backed by two Si and one O (built at H122), 0.3 Å into the Si from interface 2: Si4, 0.0 Å from the defect's centre, with bonds to two Si and one O", "HSE06": -1.46, "r²SCAN": -1.44, "PBEsol": -1.2}], "agreement": {"margin": 0.1, "all methods": {"on_each_member's_sign": {"agree": 3, "disagree": 0}, "on_each_pair's_order": {"agree": 2, "disagree": 0, "too_close_to_tell": 1}}, "r²SCAN against HSE06": {"on_each_member's_sign": {"agree": 3, "disagree": 0}, "on_each_pair's_order": {"agree": 2, "disagree": 0, "too_close_to_tell": 1}, "mean_difference": 0.01, "mean_absolute_difference_as_percent_of_the_mean_size": 0.7, "mean_absolute_difference_in_changes_between_members_as_percent_of_their_mean_size": 5.9}, "PBEsol against HSE06": {"on_each_member's_sign": {"agree": 3, "disagree": 0}, "on_each_pair's_order": {"agree": 2, "disagree": 0, "too_close_to_tell": 1}, "mean_difference": 0.23, "mean_absolute_difference_as_percent_of_the_mean_size": 16.9, "mean_absolute_difference_in_changes_between_members_as_percent_of_their_mean_size": 23.5}}}, {"quantity": "the change that the defect makes in an atom's O 1s binding energy, in eV, with the defect in charge 0", "methods_and_checks": ["XPS binding energies by ΔSCF in VASP 6.6.1, with plane waves to 420 eV and PAW potentials, in the screened hybrid HSE06, the meta-GGA r²SCAN and the GGA PBEsol, each self-consistent. A binding energy is the total energy with one core electron taken from one atom, less the ground state's, with the atoms held. The valence electrons relax about the hole. The hole is spherical and has no spin, and the other core electrons are frozen, so there are no multiplets, spin–orbit splittings, satellites or widths. The structures were relaxed beforehand in our DFT code's HSE06. The runs have the one k-point (¼, ¼, ¼). The electron leaves the cell, and the hole's periodic images are removed by this study's own solution of Komsa and Pasquarello's model, with the layers' calculated optical permittivities. That leaves a lone hole at its nearest interface, with the thick layer on each side going on for ever, and with any layer of under 8.5 Å between them as it is. No layer has free carriers. The defect has the lowest form that a search found near its site, from starts that were built by rule or proposed by learned potentials. It's named as it was built, and its bonds show what it became. Only a few of the added and near atoms have a hole. Most near ones were picked for a bond to an added atom or for the largest change of their potential in our DFT code, so they aren't typical. Each charge has the spin that a search for lower electronic states found in our DFT code, and keeps it with the hole. Of the charges that stayed at the defect, those given are up to three that HSE06 has lowest as the Fermi level crosses the gap of Si, with the one at its top, and the neutral one of a bare O vacancy. None under −4 was tried, and those over +4 only for some impurities and added protons. The defect's own images are removed by that model too, with static permittivities, and its cell is lined up with the clean stack at the far atoms. Each binding energy is calculated as a difference from the same line in a gas, and put on an absolute scale by the measured O 1s at 539.9 eV in H₂O (as given in Huang, J. Chem. Theory Comput., 20, 7990, 2024). A shift uses no measured value. The valence edge of Si is its bulk's, at the layer's middle in the clean stack, in each functional's own bands, and a crystal's includes spin–orbit coupling. Its distance from this cell's last filled level is our DFT code's, with r²SCAN's for PBEsol. A measurement from the Fermi level is higher by that level's height over the edge. Against measurements, this study's HSE06 values (r²SCAN's at metals) were off on average by 0.32 eV (28.4%) in 55 shifts of atoms at interfaces or defects (with the right sign in 50 of the 51 of 0.3 eV or more), 0.33 eV (12.1%) in 16 shifts between layers (with the right sign in 16 of the 16 of 0.3 eV or more) and 0.42 eV (42% of a typical shift of 1 eV) in 38 lines counted from another element's or from a metal's Fermi level. Our marks are 25% with nine right signs in ten for each of the first two groups, and 0.5 eV for the third. By those, the first misses. Without GeO₂'s values, whose miss led us to change Ge's PAW file, the first group was 0.29 eV (26.6%) off, and the first misses. 49 more measured values have no calculated one. A measured peak's assignment to a bonding is itself often inferred, and some were measured on another shell, as Ga's and Ge's 3d. Of the shifts in the first two groups, O's 12 were 0.50 eV (32.1%) off. As a test of the frozen core, HSE06's shifts between gas molecules were set against all-electron ΔSCF in PySCF: O 1s was, on average over 15 shifts, 0.02 eV (1%) off. Each value is one atom's, in one small model, and atoms of one bonding differ by a few tenths of an eV in a glass. The core is frozen but for the hole."], "members": [{"member": "a dangling bond on Si, backed by three Si (built at H124), 0.7 Å into the Si from interface 2: O125, 3.2 Å from the defect's centre, with bonds to one Hf and one Si", "HSE06": -0.04, "r²SCAN": -0.05}, {"member": "a dangling bond on Si, backed by two Si and one O (built at H113), 0.5 Å into the Si from interface 1: O107, 1.7 Å from the defect's centre, with bonds to two Si", "HSE06": -0.07, "r²SCAN": -0.08, "PBEsol": -0.09}, {"member": "a dangling bond on Si, backed by two Si and one O (built at H122), 0.6 Å into the Si from interface 2: O117, 1.6 Å from the defect's centre, with bonds to two Si", "HSE06": -0.1, "r²SCAN": -0.11, "PBEsol": -0.11}], "agreement": {"margin": 0.1, "all methods": {"on_each_member's_sign": {"agree": 0, "disagree": 0, "too_close_to_tell": 3}, "on_each_pair's_order": {"agree": 0, "disagree": 0, "too_close_to_tell": 3}}, "r²SCAN against HSE06": {"on_each_member's_sign": {"agree": 0, "disagree": 0, "too_close_to_tell": 3}, "on_each_pair's_order": {"agree": 0, "disagree": 0, "too_close_to_tell": 3}, "mean_difference": -0.01, "mean_absolute_difference_as_percent_of_the_mean_size": null, "mean_absolute_difference_in_changes_between_members_as_percent_of_their_mean_size": null}, "PBEsol against HSE06": {"on_each_member's_sign": {"agree": 0, "disagree": 0, "too_close_to_tell": 2}, "on_each_pair's_order": {"agree": 0, "disagree": 0, "too_close_to_tell": 1}, "mean_difference": -0.015, "mean_absolute_difference_as_percent_of_the_mean_size": null, "mean_absolute_difference_in_changes_between_members_as_percent_of_their_mean_size": null}}}, {"quantity": "the change that the defect makes in an atom's O 1s binding energy, in eV, with the defect in charge +1", "methods_and_checks": ["XPS binding energies by ΔSCF in VASP 6.6.1, with plane waves to 420 eV and PAW potentials, in the screened hybrid HSE06, the meta-GGA r²SCAN and the GGA PBEsol, each self-consistent. A binding energy is the total energy with one core electron taken from one atom, less the ground state's, with the atoms held. The valence electrons relax about the hole. The hole is spherical and has no spin, and the other core electrons are frozen, so there are no multiplets, spin–orbit splittings, satellites or widths. The structures were relaxed beforehand in our DFT code's HSE06. The runs have the one k-point (¼, ¼, ¼). The electron leaves the cell, and the hole's periodic images are removed by this study's own solution of Komsa and Pasquarello's model, with the layers' calculated optical permittivities. That leaves a lone hole at its nearest interface, with the thick layer on each side going on for ever, and with any layer of under 8.5 Å between them as it is. No layer has free carriers. The defect has the lowest form that a search found near its site, from starts that were built by rule or proposed by learned potentials. It's named as it was built, and its bonds show what it became. Only a few of the added and near atoms have a hole. Most near ones were picked for a bond to an added atom or for the largest change of their potential in our DFT code, so they aren't typical. Each charge has the spin that a search for lower electronic states found in our DFT code, and keeps it with the hole. Of the charges that stayed at the defect, those given are up to three that HSE06 has lowest as the Fermi level crosses the gap of Si, with the one at its top, and the neutral one of a bare O vacancy. None under −4 was tried, and those over +4 only for some impurities and added protons. The defect's own images are removed by that model too, with static permittivities, and its cell is lined up with the clean stack at the far atoms. Each binding energy is calculated as a difference from the same line in a gas, and put on an absolute scale by the measured O 1s at 539.9 eV in H₂O (as given in Huang, J. Chem. Theory Comput., 20, 7990, 2024). A shift uses no measured value. The valence edge of Si is its bulk's, at the layer's middle in the clean stack, in each functional's own bands, and a crystal's includes spin–orbit coupling. Its distance from this cell's last filled level is our DFT code's, with r²SCAN's for PBEsol. A measurement from the Fermi level is higher by that level's height over the edge. Against measurements, this study's HSE06 values (r²SCAN's at metals) were off on average by 0.32 eV (28.4%) in 55 shifts of atoms at interfaces or defects (with the right sign in 50 of the 51 of 0.3 eV or more), 0.33 eV (12.1%) in 16 shifts between layers (with the right sign in 16 of the 16 of 0.3 eV or more) and 0.42 eV (42% of a typical shift of 1 eV) in 38 lines counted from another element's or from a metal's Fermi level. Our marks are 25% with nine right signs in ten for each of the first two groups, and 0.5 eV for the third. By those, the first misses. Without GeO₂'s values, whose miss led us to change Ge's PAW file, the first group was 0.29 eV (26.6%) off, and the first misses. 49 more measured values have no calculated one. A measured peak's assignment to a bonding is itself often inferred, and some were measured on another shell, as Ga's and Ge's 3d. Of the shifts in the first two groups, O's 12 were 0.50 eV (32.1%) off. As a test of the frozen core, HSE06's shifts between gas molecules were set against all-electron ΔSCF in PySCF: O 1s was, on average over 15 shifts, 0.02 eV (1%) off. Each value is one atom's, in one small model, and atoms of one bonding differ by a few tenths of an eV in a glass. The core is frozen but for the hole."], "members": [{"member": "a dangling bond on Si, backed by two Si and one O (built at H113), 0.9 Å into the Si from interface 1: O107, 1.6 Å from the defect's centre, with bonds to two Si", "HSE06": 0.67, "r²SCAN": 0.47, "PBEsol": 0.39}, {"member": "a dangling bond on Si, backed by two Si and one O (built at H122), 1.1 Å into the Si from interface 2: O117, 1.6 Å from the defect's centre, with bonds to two Si", "HSE06": 0.7, "r²SCAN": 0.55, "PBEsol": 0.48}], "agreement": {"margin": 0.1, "all methods": {"on_each_member's_sign": {"agree": 2, "disagree": 0}, "on_each_pair's_order": {"agree": 0, "disagree": 0, "too_close_to_tell": 1}}, "r²SCAN against HSE06": {"on_each_member's_sign": {"agree": 2, "disagree": 0}, "on_each_pair's_order": {"agree": 0, "disagree": 0, "too_close_to_tell": 1}, "mean_difference": -0.175, "mean_absolute_difference_as_percent_of_the_mean_size": 25.5, "mean_absolute_difference_in_changes_between_members_as_percent_of_their_mean_size": null}, "PBEsol against HSE06": {"on_each_member's_sign": {"agree": 2, "disagree": 0}, "on_each_pair's_order": {"agree": 0, "disagree": 0, "too_close_to_tell": 1}, "mean_difference": -0.25, "mean_absolute_difference_as_percent_of_the_mean_size": 36.5, "mean_absolute_difference_in_changes_between_members_as_percent_of_their_mean_size": null}}}]}